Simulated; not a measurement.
{"formula": "Ba2CePtO6", "space_group": "Fm-3m", "property": "Bader charges", "method": {"name": "r²SCAN, with Bader's analysis of the density", "program": "our DFT code", "known_error": "In our tests on over 100 crystals, our DFT code's and VASP's mean charges of an element differed by 0.01 e in the median, and by about 0.3 e at most, in perchlorates, where our DFT code's match a calculation with all the electrons."}, "notes": ["A Bader charge is not an oxidation state: in a salt it's usually smaller, and in an alloy it also counts how the atoms share the space.", "Our own script averages the atoms' charges, and gives any maximum of the density on a bond between two like atoms of a non-metal or metalloid to those atoms.", "The values leave out spin–orbit coupling.", "The remaining notes are on the crystal's structure and ground state.", "In our tests on compounds of Rh, Ir, Pd, Pt or Au with oxygen or a halogen, the gap in r²SCAN was typically 30 to 50% narrower than HSE06's, which may itself be too wide.", "With spin–orbit coupling a gap in r²SCAN is usually too narrow, so it needn't be nearer the real one than the gap without."], "values": {"mean_charges_e": {"Ba": 1.59, "Ce": 2.27, "Pt": 1.63, "O": -1.18}, "mean_basin_volumes_Å3": {"Ba": 22.8, "Ce": 14.7, "Pt": 12.1, "O": 12.9}}, "structure": {"cell": {"a": 8.437}, "sites": [["Ba", "8c", 0.25, 0.25, 0.25], ["Ce", "4a", 0, 0, 0], ["Pt", "4b", 0.5, 0.5, 0.5], ["O", "24e", 0.2615, 0, 0]], "relaxed_in": "r²SCAN", "starting_structure": "a measured one from the Crystallography Open Database"}, "ground_state": {"method": "r²SCAN", "program": "our DFT code", "energy_above_hull_meV_per_atom": 0, "magnetic_order": "none"}, "run_times": {"this_property": ["Our DFT code, r²SCAN single point with Bader charges (10 atoms, 7×7×7 k-mesh): 11 s on 4 vCPUs (AMD EPYC)."]}}